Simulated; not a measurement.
{"formula": "Tl3PaSe4", "space_group": "Cmmm", "property": "Bader charges", "method": {"name": "r²SCAN+rVV10, with Bader's analysis of the density", "program": "our DFT code", "known_error": "In our tests on over 100 crystals, our DFT code's and VASP's mean charges of an element differed by 0.01 e in the median, and by about 0.3 e at most, in perchlorates, where our DFT code's match a calculation with all the electrons."}, "notes": ["Sites are numbered by element in the order of the structure's list, and are given only where an element's atoms differ by 0.05 e or more.", "A Bader charge is not an oxidation state: in a salt it's usually smaller, and in an alloy it also counts how the atoms share the space.", "Our own script averages the atoms' charges, and gives any maximum of the density on a bond between two like atoms of a non-metal or metalloid to those atoms.", "The values leave out spin–orbit coupling.", "The remaining notes are on the crystal's structure and ground state.", "Few compounds of Pa have been made, so a missing competing phase is likelier than usual.", "The ground state's two gaps alone don't show whether spin–orbit coupling has inverted the bands.", "With spin–orbit coupling a gap in r²SCAN+rVV10 is usually too narrow, unless the bands are inverted, so it needn't be nearer the real one than the gap without."], "caution": "The crystal's structure or ground state is in some doubt; see the notes after the results.", "structure": {"cell": {"a": 9.202, "b": 12.583, "c": 4.26}, "sites": [["Tl", "2a", 0, 0, 0], ["Tl", "4f", 0.25, 0.25, 0.5], ["Pa", "2b", 0.5, 0, 0], ["Se", "4h", 0.2923, 0, 0.5], ["Se", "4i", 0, 0.2864, 0]], "relaxed_in": "r²SCAN+rVV10", "starting_structure": "a calculated one from the Alexandria database"}, "values": {"mean_charges_e": {"Tl": 0.55, "Pa": 2.11, "Se": -0.94}, "charges_of_unlike_sites_e": {"Tl1": 0.63, "Tl2": 0.52, "Se1": -0.99, "Se2": -0.89}, "mean_basin_volumes_Å3": {"Tl": 31.4, "Pa": 20.8, "Se": 32.9}}, "ground_state": {"method": "r²SCAN+rVV10", "program": "our DFT code", "energy_above_hull_meV_per_atom": 0, "magnetic_order": "none"}, "notes_on_the_results": {"notes": ["The remaining notes are on the crystal's structure and ground state.", "In r²SCAN+rVV10, a gap as narrow as this crystal's is often half the real one, or less."]}, "run_times": {"this_property": ["Our DFT code, r²SCAN+rVV10 single point with Bader charges (8 atoms, 150 k-points): 43 s on 4 vCPUs (Intel Xeon)."]}}